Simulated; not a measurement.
{"formula": "CoRh6Pt", "space_group": "C2/m", "property": "plasma frequency and Fermi velocity", "method": {"name": "r²SCAN", "program": "The DFT code and BoltzTraP2 26.3.1", "known_error": "In our tests on 28 metals, its plasma frequencies missed the measured ones by 13% in the median and were mostly too high, most of all in the magnets Fe and FeSn, at 1.7 and 2.6 times the measured."}, "notes": ["The sums over the Fermi surface are at 300 K, without spin–orbit coupling. The plasma frequency is Drude's, unscreened. All electrons are taken to have one mean free path λ, which isn't calculated. Correlations that make electrons heavier are left out.", "These are the figures of the magnetic order that is given, and can change much with that order.", "The remaining notes are on the crystal's structure and ground state.", "r²SCAN puts the magnetic metals Cr, Fe and Co too low in energy beside many of their compounds, so one that has been made can seem unstable, most of all where that element is among its competing phases.", "r²SCAN can give a metal moments that are too large, or that the real one lacks, and can choose the wrong order."], "caution": "Some of these results are doubtful; see the notes after them.", "structure": {"cell": {"a": 8.483, "b": 3.802, "c": 7.575, "beta": 116.47}, "sites": [["Co", "2a", 0, 0, 0], ["Rh", "4i", 0.2457, 0, 0.3668], ["Rh", "4i", 0.2514, 0, 0.8807], ["Rh", "4i", 0.4983, 0, 0.757], ["Pt", "2c", 0, 0, 0.5]], "relaxed_in": "r²SCAN", "starting_structure": "a calculated one from the Alexandria database"}, "values": {"plasma_frequency_eV": 3.85, "rms_fermi_velocity_1e5_m_per_s": 2.5, "resistivity_times_mean_free_path_1e-16_ohm_m2": 9.41, "lowest_plasma_frequency_eV": 3.58, "highest_plasma_frequency_eV": 4.08, "resistivity_times_mean_free_path_along_best_axis_1e-16_ohm_m2": 8.66, "resistivity_times_mean_free_path_along_worst_axis_1e-16_ohm_m2": 10.5}, "ground_state": {"method": "r²SCAN", "program": "dft", "energy_above_hull_meV_per_atom": 35, "magnetic_order": "antiferromagnetic"}, "notes_on_the_results": {"notes": ["The plasma frequency is 4.08 eV at 9° from c, 3.86 along b and 3.58 at 9° from the normal to the bc plane, with a root mean square of 3.85. On their own k-mesh, these sums have 1.24 states per eV and atom at the Fermi level.", "The resistivity times λ is 8.66 × 10⁻¹⁶ Ω m² at 9° from [10−1], 9.22 along b and 10.5 at 2° from [101], with a harmonic mean of 9.41.", "These figures aren't quite converged: between the two densest k-meshes that were used, the lowest, the middle and the highest plasma frequency differ by 0.08, 0.13 and 0.16 eV, and their root mean square by 3%.", "A check of the slopes at some points suggests that the interpolation makes the plasma frequency about 5% too low."]}, "run_times": {"this_property": ["r²SCAN single point with band energies, 93 runs (16 atoms, 507 k-points, spin-polarised): from 58 s (bands at 160 k-points) to 2.3 min (bands at 303 k-points) on 16 vCPUs, summing to 2.2 h.", "BoltzTraP2, band interpolation and Boltzmann transport, 4 runs (16 atoms): from 7 s (34 bands, 763 irreducible k-points) to 23 s (34 bands, 1,985 irreducible k-points) on 4 vCPUs (AMD EPYC), summing to 46 s.", "BoltzTraP2, band interpolation and Boltzmann transport, 2 runs (16 atoms, 34 bands): 91 s (5,459 irreducible k-points) and 17 min (16,550 irreducible k-points) on 32 vCPUs.", "Together these used 46 vCPU-hours."]}}